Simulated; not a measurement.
{"formula": "LiHg2IO6", "space_group": "R-3", "property": "spin–orbit splittings at the band edges", "method": {"name": "r²SCAN with spin–orbit coupling", "program": "dft", "known_error": "In our tests on 11 semiconductors with no atom heavier than tellurium, r²SCAN's split-off energies were typically 5% under the measured ones (in Carrier and Wei, arXiv:cond-mat/0403409), while its gaps are usually too narrow, and its spin splittings have had only one test against measurement (Sakano et al., arXiv:1205.3005)."}, "notes": ["The bands, and so the gap, were made self-consistent with spin–orbit coupling, with no atom moved.", "The crystal has an inversion, which with time reversal keeps every level twofold, so no band's spins are split.", "The remaining notes are on the crystal's structure and ground state.", "The gap in r²SCAN is typically 20 to 30% too narrow, by our tests."], "values": {"r²SCAN_gap_without_the_coupling_eV": 1.15, "r²SCAN_gap_with_the_coupling_eV": 1.06, "valence_top_at": "Γ", "conduction_bottom_at": "Γ", "valence_spin_splitting_meV": 0, "valence_spin_splitting_coefficient_α_eV_Å": 0, "conduction_spin_splitting_meV": 0, "conduction_spin_splitting_coefficient_α_eV_Å": 0}, "structure": {"cell": {"a": 5.523, "c": 13.761}, "sites": [["Li", "3a", 0, 0, 0], ["Hg", "6c", 0, 0, 0.2506], ["I", "3b", 0, 0, 0.5], ["O", "18f", 0.0301, 0.418, 0.2462]], "relaxed_in": "r²SCAN", "starting_structure": "a calculated one from the Alexandria database"}, "ground_state": {"method": "r²SCAN", "program": "dft", "energy_above_hull_meV_per_atom": 0, "magnetic_order": "none"}, "notes_on_the_results": {"notes": ["Without the coupling, neither edge is a threefold level that lies clear of the other bands, so no split-off energy is given."]}, "run_times": {"this_property": ["r²SCAN+SOC single point with band energies (10 atoms, 4×4×4 k-mesh, with a search for the band edges over many further k-points): 5 s on 16 vCPUs (Intel Xeon)."]}}